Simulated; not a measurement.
{"formula": "BaZnTi2O6", "space_group": "C2/c", "property": "spin–orbit splittings at the band edges", "method": {"name": "r²SCAN with spin–orbit coupling", "program": "dft", "known_error": "In our tests on 11 semiconductors with no atom heavier than tellurium, r²SCAN's split-off energies were typically 5% under the measured ones (in Carrier and Wei, arXiv:cond-mat/0403409), while its gaps are usually too narrow, and its spin splittings have had only one test against measurement (Sakano et al., arXiv:1205.3005)."}, "notes": ["The bands, and so the gap, were made self-consistent with spin–orbit coupling, with no atom moved.", "The crystal has an inversion, which with time reversal keeps every level twofold, so no band's spins are split.", "Coordinates of k are in the reciprocal axes of the conventional cell.", "The remaining notes are on the crystal's structure and ground state.", "In a wide-gap oxide of Ti, V, Nb, Ta, Mo or W, the gap in r²SCAN is typically 0 to 15% below the measured edge of absorption, by our tests."], "values": {"r²SCAN_gap_without_the_coupling_eV": 3.62, "r²SCAN_gap_with_the_coupling_eV": 3.62, "valence_top_at": "zone-boundary point k = (0, 1, 0)", "conduction_bottom_at": "Γ", "valence_spin_splitting_meV": 0, "valence_spin_splitting_coefficient_α_eV_Å": 0, "conduction_spin_splitting_meV": 0, "conduction_spin_splitting_coefficient_α_eV_Å": 0}, "structure": {"cell": {"a": 9.165, "b": 11.567, "c": 6.374, "beta": 114.13}, "sites": [["Ba", "4e", 0, 0.1096, 0.25], ["Zn", "4e", 0, 0.7934, 0.25], ["Ti", "8f", 0.1414, 0.4229, 0.1614], ["O", "8f", 0.0849, 0.2821, 0.0435], ["O", "8f", 0.12, 0.4609, 0.4462], ["O", "8f", 0.1427, 0.0881, 0.7056]], "relaxed_in": "r²SCAN", "starting_structure": "a calculated one from the Alexandria database"}, "ground_state": {"method": "r²SCAN", "program": "dft", "energy_above_hull_meV_per_atom": 78, "magnetic_order": "none"}, "notes_on_the_results": {"notes": ["Without the coupling, neither edge is a threefold level that lies clear of the other bands, so no split-off energy is given."]}, "run_times": {"this_property": ["r²SCAN+SOC single point with band energies (20 atoms, 36 k-points, with a search for the band edges over many further k-points): 26 s on 16 vCPUs (AMD EPYC)."]}}